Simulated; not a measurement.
{"formula": "Sm2CuO4", "space_group": "I4/mmm", "property": "phonon spectrum", "method": {"name": "harmonic phonons by finite displacements in r²SCAN", "program": "Our DFT code for the forces and phonopy 4.13 for the interpolation, with our own scripts for the force constants and sums", "known_error": "In our tests of r²SCAN, 11 of 136 crystals with a measured structure had an imaginary mode, and in 7 crystals whose lowest mode was at 20i to 73i cm⁻¹, VASP's lay within 9 cm⁻¹ of it."}, "notes": ["The force constants are from frozen waves at 5 distinct wavevectors, on a superlattice that is at least 7 Å across.", "Its magnetic state has less symmetry than its space group, as has any distortion that comes with it, which can split modes, and where it makes two kinds of one named point, the softer is listed.", "The LO–TO splitting is from Born charges and ε∞ found by perturbation theory in our DFT code with PBEsol+U, on the crystal as relaxed in PBEsol+U, with a U of 7 eV on Cu, so the longitudinal modes and the highest frequency are less sure than the rest.", "The optical frequencies at Γ are without the shift of the longitudinal modes.", "The zone's boundary is listed only where a wave doubles the cell.", "The dispersion's lines are in the reciprocal axes of the conventional cell, and run from Γ up to the wave that doubles the primitive cell. A point with * is interpolated, which is least sure for the lowest branches, and can make a real mode imaginary. At ζ = 0 the longitudinal modes have their shift for that direction. On a superlattice under 10 Å across, a low mode with * can be off by half or more, as one was in our test of HfVGe. The moments make some equivalent directions unlike. Each line is only one of those, and its indices don't say which.", "A negative frequency is an imaginary one.", "Wavevectors q are in the reciprocal axes of the conventional cell.", "Our tests of these vibrations against measurement had no crystal with a partly filled 4f shell in the core.", "The remaining notes are on the crystal's structure and ground state.", "Sm is calculated as trivalent, with its 4f electrons held in the core, so their moment and levels are left out. Its PAW file is pslibrary's, regenerated with an added f projector that was set by agreement with VASP.", "Sm's empty 4f level may really lie below the conduction band, and narrow the gap.", "r²SCAN can choose the wrong magnetic order, or give one to a crystal that really has none."], "caution": "Some of these results are doubtful; see the notes after them.", "structure": {"cell": {"a": 3.906, "c": 12.004}, "sites": [["Sm", "4e", 0, 0, 0.3504], ["Cu", "2a", 0, 0, 0], ["O", "4c", 0, 0.5, 0], ["O", "4d", 0, 0.5, 0.25]], "relaxed_in": "r²SCAN", "starting_structure": "a calculated one from the Materials Project"}, "values": {"has_imaginary_modes": true, "most_imaginary_frequency_cm-1": -55, "most_imaginary_at": "q = (1/2, 1/2, 0)", "highest_frequency_cm-1": 607, "optical_frequencies_at_gamma_cm-1": [118, 118, 123, 123, 135, 227, 271, 275, 294, 294, 357, 368, 368, 520, 526, 526, 531, 531], "highest_longitudinal_frequency_at_gamma_cm-1": 599, "frequencies_at_zone_boundary_cm-1": {"q = (1/2, 1/2, 0)": [-55, 93, 125, 129, 151, 175, 184, 197, 246, 279, 287, 293, 323, 326, 354, 370, 380, 400, 551, 598, 607], "q = (0, 0, 1)": [51, 51, 85, 85, 123, 133, 135, 135, 167, 197, 306, 306, 359, 359, 399, 415, 526, 526, 531, 531, 575], "q = (1/2, 0, 1/2)": [98, 102, 103, 106, 142, 184, 185, 192, 235, 243, 280, 295, 329, 410, 418, 454, 457, 491, 509, 532, 541]}, "dispersion_cm-1": {"(ζ, 0, 0)": {"ζ = 0": [0, 0, 0, 118, 123, 123, 131, 135, 227, 271, 275, 294, 335, 357, 368, 426, 520, 526, 526, 531, 599], "ζ = 1/4*": [35, 75, 118, 118, 128, 149, 163, 181, 205, 258, 289, 289, 332, 367, 394, 470, 475, 507, 520, 535, 565], "ζ = 1/2*": [77, 104, 106, 124, 140, 177, 184, 200, 229, 243, 280, 303, 325, 405, 422, 455, 456, 491, 509, 531, 541], "ζ = 3/4*": [77, 78, 106, 112, 136, 150, 168, 179, 193, 199, 295, 315, 323, 390, 396, 467, 491, 508, 520, 530, 549], "ζ = 1": [51, 51, 85, 85, 123, 133, 135, 135, 167, 197, 306, 306, 359, 359, 399, 415, 526, 526, 531, 531, 575]}, "(ζ, ζ, 0)": {"ζ = 0": [0, 0, 0, 118, 123, 123, 131, 135, 227, 271, 275, 294, 335, 357, 368, 426, 520, 526, 526, 531, 599], "ζ = 1/8*": [17, 49, 98, 119, 133, 136, 148, 156, 213, 269, 279, 281, 350, 351, 375, 460, 493, 505, 510, 542, 593], "ζ = 1/4*": [41, 85, 130, 144, 157, 158, 163, 197, 218, 254, 263, 282, 332, 376, 381, 443, 446, 460, 522, 568, 583], "ζ = 3/8*": [72, 91, 123, 137, 150, 166, 177, 197, 252, 267, 273, 280, 325, 366, 367, 393, 394, 406, 549, 590, 594], "ζ = 1/2": [-55, 93, 125, 129, 151, 175, 184, 197, 246, 279, 287, 293, 323, 326, 354, 370, 380, 400, 551, 598, 607]}, "(0, 0, ζ)": {"ζ = 0": [0, 0, 0, 118, 118, 123, 123, 140, 227, 275, 294, 294, 357, 368, 368, 415, 526, 526, 531, 531, 565], "ζ = 1/4*": [16, 16, 40, 111, 111, 127, 127, 140, 224, 257, 295, 295, 367, 367, 368, 415, 526, 526, 531, 531, 566], "ζ = 1/2*": [31, 31, 77, 101, 101, 132, 132, 140, 215, 218, 299, 299, 364, 364, 384, 415, 526, 526, 531, 531, 570], "ζ = 3/4*": [44, 44, 90, 90, 107, 134, 134, 137, 182, 203, 304, 304, 361, 361, 395, 415, 526, 526, 531, 531, 573], "ζ = 1": [51, 51, 85, 85, 123, 133, 135, 135, 167, 197, 306, 306, 359, 359, 399, 415, 526, 526, 531, 531, 575]}}, "density_of_states": {"bin_width_cm-1": 40, "percent_of_modes": [0, 4, 9, 13, 12, 5, 7, 6, 6, 8, 7, 5, 5, 7, 5, 0], "percent_imaginary": 0.1}, "mean_frequency_cm-1": null, "zero_point_energy_meV_per_atom": null, "vibrational_entropy_J_per_K_mol_atoms": null, "isochoric_heat_capacity_J_per_K_mol_atoms": null}, "measured": ["The measured heat capacity is 22.56 J/(K·mol of atoms), extrapolated from a fit above 329 K, at 298 K, by calorimetry (Denisov et al., 2013).", "A measured heat capacity is at constant pressure, and so tends to lie above one at constant volume. It also includes any share of the spins and of the conduction electrons.", "Measured: highest zone-centre phonon 534 cm⁻¹ (single crystal, 300 K, infrared reflectance)."], "ground_state": {"method": "r²SCAN", "program": "our DFT code", "energy_above_hull_meV_per_atom": 0, "magnetic_order_without_4f_moments": "antiferromagnetic"}, "notes_on_the_results": {"notes": ["There are imaginary modes at 2 of the 5 wavevectors that were calculated. The lowest calculated mode is 55i cm⁻¹ at q = (1/2, 1/2, 0). It has 100% of its kinetic energy on O, and moves the atoms mostly perpendicular to c. O moves furthest. So the crystal would distort at 0 K, unless zero-point motion prevents it. Heat can make such a structure stable, which harmonic phonons can't show.", "The sums over the modes don't count as values, since they need every mode to be real. With every imaginary mode taken as a real one of the same size, the sums over the zone give a mean frequency of 295 cm⁻¹, a zero-point energy of 54.9 meV per atom, and at 298 K an entropy of 23.0 and a heat capacity of 20.6 J/(K·mol of atoms).", "The forces are those of its calculated antiferromagnetic order at 0 K.", "The remaining notes are on the crystal's structure and ground state.", "Without a U, the gap in r²SCAN of a compound with moments on an open d shell can be several times too narrow."]}, "run_times": {"this_property": ["Our DFT code, r²SCAN single point, 36 runs (spin-polarised): from 23 s (14 atoms, 288 k-points) to 1.9 min (28 atoms, 144 k-points) on 16 vCPUs (AMD EPYC), summing to 44 min.", "Our DFT code, PBEsol+U single point, 6 runs (14 atoms, spin-polarised): from 9 s (36 k-points, light settings) to 57 s (256 k-points) on 4 vCPUs (AMD EPYC), summing to 2.3 min.", "Our DFT code, PBEsol+U search for the lowest filling of the orbitals, 2 runs (14 atoms, 3×3×3 k-mesh, spin-polarised, light settings): 10 to 11 s each on 4 vCPUs (AMD EPYC).", "Our DFT code, PBEsol+U relaxation (14 atoms, 120 k-points, spin-polarised, 7 steps): 42 s on 16 vCPUs (AMD EPYC).", "Our DFT code, PBEsol+U single point with band energies (14 atoms, 200 k-points, bands at 128 k-points, spin-polarised): 20 s on 16 vCPUs (AMD EPYC).", "Our DFT code, PBEsol+U single point with band energies, 2 runs (14 atoms, 200 k-points, spin-polarised): 49 s (bands at 34 k-points) and 50 s (bands at 27 k-points) on 4 vCPUs (AMD EPYC).", "Our DFT code, PBEsol+U DFPT permittivity and Born charges with their ground state (14 atoms, 200 k-points, 800-point k-mesh for the field's response in a reduced basis, spin-polarised): 5.2 min on 16 vCPUs (AMD EPYC).", "phonopy, phonon spectrum and thermal properties from given force constants (7 atoms): 2 s on 4 vCPUs (AMD EPYC).", "phonopy, phonon density of states from given force constants (7 atoms): 2 s on 4 vCPUs (AMD EPYC).", "phonopy, phonon dispersion from given force constants (7 atoms): 1 s on 4 vCPUs (AMD EPYC).", "Together these used 14 vCPU-hours."]}}